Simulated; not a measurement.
{"formula": "SrAl2O4", "space_group": "P2_1", "property": "point defect", "of": {"defect": "interstitial O"}, "method": {"name": "DD-RSH-CAM supercell at one k-point, with the atoms held where r²SCAN left them after a search in PBEsol, and corrected for its size", "program": "VASP 6.6.1, with our DFT code for the band gap and the permittivities, and pydefect 0.10.1 for the correction", "known_error": "This sort of defect wasn't checked systematically, but donors' levels deeper than 0.1 eV were 0.4 eV from measured ones on average, and anion vacancies' 0.2 eV."}, "notes": ["Charges from +2 to −2 were calculated, in a supercell of 56 atoms whose images lie 9.6 Å apart. There, at one mean-value k-point, away from Γ, VASP relaxed 16 defect structures with PBEsol, and then, with r²SCAN, the best at each charge that the defect held. A relaxation stops, often at its first step in the second functional, once it is predicted to gain under 4 meV more in the first or 8 meV in the second, and that gain is counted. One that runs out of steps may have up to 50 meV left. The size correction (after Kumagai and Oba) uses a static permittivity of 7.1 to 10.6 by axis.", "Each charge's spin was chosen in PBEsol, at a k-point that splits degenerate levels, so a higher one may be the true one. Only its likeliest places were calculated, so a lower one may have been missed. Only the nearest neighbours are listed, so longer bonds may be left out.", "The remaining notes are on the crystal's structure and ground state.", "The gap in r²SCAN is typically 20 to 30% too narrow, by our tests."], "caution": "Some of these results are doubtful; see the notes after them.", "values": {"host_band_gap_eV": 8.29, "stable_charges": [1, 0, -1, -2], "transition_levels": [{"charges": "+1/0", "above_valence_band_eV": 2.09, "below_conduction_band_eV": 6.2}, {"charges": "0/-1", "above_valence_band_eV": 4.42, "below_conduction_band_eV": 3.88}, {"charges": "-1/-2", "above_valence_band_eV": 4.75, "below_conduction_band_eV": 3.54}]}, "structure": {"cell": {"a": 5.164, "b": 8.808, "c": 8.445, "beta": 93.5}, "sites": [["Sr", "2a", 0.199, 0, 0.0303], ["Sr", "2a", 0.2516, 0.9929, 0.4898], ["Al", "2a", 0.2, 0.323, 0.32], ["Al", "2a", 0.2222, 0.3247, 0.7082], ["Al", "2a", 0.2713, 0.6547, 0.2], ["Al", "2a", 0.2883, 0.662, 0.8099], ["O", "2a", 0.0623, 0.1985, 0.8287], ["O", "2a", 0.0979, 0.8276, 0.7941], ["O", "2a", 0.1016, 0.5093, 0.7322], ["O", "2a", 0.1181, 0.275, 0.5131], ["O", "2a", 0.3439, 0.5027, 0.3282], ["O", "2a", 0.3541, 0.6064, 0.0082], ["O", "2a", 0.4083, 0.1769, 0.2687], ["O", "2a", 0.4369, 0.8218, 0.2639]], "relaxed_in": "r²SCAN", "starting_structure": "a measured one from the Crystallography Open Database"}, "ground_state": {"method": "r²SCAN", "program": "our DFT code", "energy_above_hull_meV_per_atom": 0, "magnetic_order": "none"}, "notes_on_the_results": {"notes": ["VASP then ran DD-RSH-CAM on five of the defect's structures and on the perfect cell, with the atoms held. Those are the states that were stable in r²SCAN or might become so, and the hybrid hasn't tested any other charge. The valence-band top is the perfect cell's highest level, moved by r²SCAN's step from its k-point to the true top, and the gap of 8.3 eV is DD-RSH-CAM's by our DFT code. DD-RSH-CAM's share of exact exchange falls from 100% at short range to 36% at long range, which is the inverse of the crystal's electronic permittivity, and is half way between at 0.3 Å.", "As the Fermi level rises through the gap, the defect's charge goes from +1 to 0, then −1, then −2. (+1/0) lies 2.09 eV above the valence-band top and 6.20 eV below the conduction-band bottom. (0/−1) lies 4.42 eV above the valence-band top and 3.88 eV below the conduction-band bottom. (−1/−2) lies 4.75 eV above the valence-band top and 3.54 eV below the conduction-band bottom.", "Counting from the valence-band top, the study from r²SCAN's energies, in HSE06's gap of 6.0 eV, has (+1/0) at 0.70 eV; (0/−1) at 2.73 eV; (−1/−2) at 3.03 eV. That puts (+1/0) 5.25 eV, (0/−1) 3.22 eV and (−1/−2) 2.92 eV below HSE06's conduction-band bottom.", "At a charge of −2, it has 2 Al at 1.84 Å and 2 Sr at 2.36 to 2.44 Å. At a charge of −1, with one unpaired electron and 71% of the atoms' spin on one O, it has 2 Al at 1.97 Å, 2 O at 2.22 to 2.33 Å and 2 Sr at 2.45 to 2.56 Å. At a charge of 0, it has 1 O at 1.56 Å and 1 Al at 1.90 Å. At a charge of +1, with one unpaired electron and 84% of the atoms' spin on one O, it has 1 O at 1.49 Å.", "At a charge of +1, DD-RSH-CAM leaves a force of 3.1 eV/Å, net of any in the perfect cell, on an atom, so that state might gain up to some tenths of an eV by relaxing.", "In the study in r²SCAN, the last hole at a charge of +1 is bound hardly more deeply, if at all, than one that traps itself in the perfect crystal, which gains 1.03 eV with its self-interaction avoided. So it may belong or pass to the host, and that charge may not be stable. In our tests on nine oxides of Zn, Cd or main-group metals, DD-RSH-CAM's gap was always wider than the measured one, by 0.7 eV on average. So this gap may be too wide, and levels may lie nearer one edge or both than is given."]}, "run_times": {"this_property": ["Our DFT code, r²SCAN DFPT permittivity and Born charges with their ground state (28 atoms, 24 k-points, further k-points of its own for the field's response): 24 s on 16 vCPUs (AMD EPYC).", "Our DFT code, RPA@r²SCAN dielectric matrix at one q-point with its ground state (28 atoms, 2 k-points, 1,599 empty bands, 150 eV screening cutoff): 50 s on 16 vCPUs (AMD EPYC).", "Our DFT code, DD-RSH-CAM single point (28 atoms, 16 k-points): 1.7 min on 16 vCPUs (AMD EPYC).", "Our DFT code, DD-RSH-CAM's screened stand-in single point with band energies (28 atoms, 16 k-points, bands at 1 k-point): 1.9 min on 16 vCPUs (AMD EPYC).", "Our DFT code, r²SCAN single point (28 atoms, 24 k-points): 19 s on 4 vCPUs (AMD EPYC).", "Our DFT code, HSE06 single point with band energies (28 atoms, 16 k-points, bands at 1 k-point): 72 s on 16 vCPUs (AMD EPYC).", "Our DFT code, r²SCAN single point with band energies (28 atoms, 54 k-points, bands at 4 k-points): 8 s on 16 vCPUs (AMD EPYC).", "Our DFT code, r²SCAN DFPT Γ-point phonons, permittivity and Born charges with their ground state (28 atoms, 24 k-points, further k-points of its own for the field's response): 69 s on 16 vCPUs (AMD EPYC).", "pydefect, finite-size charge corrections, 19 runs: 2 to 3 s each on 4 vCPUs (AMD EPYC), summing to 47 s.", "Its runs, timed or not, include those on the perfect crystal, and the semilocal search for the defect's structures."]}}